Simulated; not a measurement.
{"formula": "YbFeOSe", "space_group": "P6_3mc", "property": "refractive index and optical absorption", "method": {"name": "r²SCAN by independent particles, moved to HSE06's gap, without excitons, local fields, phonons or spin–orbit coupling", "program": "dft", "known_error": "In our test on PbTe, whose gap spin–orbit coupling nearly closes, this method falsely made it a solar cell of 28% efficiency."}, "notes": ["Spin–orbit coupling, which is left out, may change the gap and this spectrum.", "HSE06 can hold up moments and open a false gap in a compound that is really a metal, as many with one d electron or a mixed valence are.", "The onsets share the error of HSE06's gap. In our tests on 44 magnetic insulators of 3d metals, HSE06 missed the measured gap, mostly an edge of absorption, by 0.7 eV on average, and was usually too wide.", "The remaining notes are on the crystal's structure and ground state.", "r²SCAN binds trivalent Yb too weakly, by about 0.6 eV for each Yb atom beyond its usual error, and divalent YbCl₂ by 0.4, in our tests against measurement.", "r²SCAN puts ytterbium's filled 4f states too high, so the real gap may be much wider than r²SCAN's.", "The ground state's two gaps alone don't show whether spin–orbit coupling has inverted the bands.", "With spin–orbit coupling a gap in r²SCAN is usually too narrow, unless the bands are inverted, so it needn't be nearer the real one than the gap without.", "r²SCAN can choose the wrong magnetic order, or give one to a crystal that really has none.", "r²SCAN puts the magnetic metals Cr, Fe and Co too low in energy beside many of their compounds, so this crystal's energy above the hull may be too high."], "caution": "Some of these results are doubtful; see the notes after them.", "structure": {"cell": {"a": 3.828, "c": 11.267}, "sites": [["Yb", "2b", "1/3", "2/3", 0], ["Fe", "2a", 0, 0, 0.223], ["O", "2a", 0, 0, 0.0565], ["Se", "2b", "1/3", "2/3", 0.3157]], "relaxed_in": "r²SCAN", "starting_structure": "a calculated one from the Alexandria database"}, "values": {"refractive_index_at_long_wavelengths": 3.2, "electronic_permittivity": 10.2, "refractive_index_at_589_nm": 2.79, "refractive_index_at_589_nm_by_polarisation": {"across c": 2.65, "along c": 3.08}, "birefringence_at_long_wavelengths": 0.186, "birefringence_at_589_nm": 0.474, "abbe_number": null, "onset_of_direct_absorption_at_1_per_μm_eV": 1.52, "onset_above_band_gap_eV": 0.03, "onset_of_direct_absorption_at_10_per_μm_eV": 1.55, "direct_absorption_at_589_nm_per_μm": 63, "efficiency_of_an_ideal_solar_cell_0.5_μm_thick_by_direct_absorption_percent": 31.0}, "ground_state": {"method": "r²SCAN", "program": "dft", "energy_above_hull_meV_per_atom": 161, "magnetic_order": "antiferromagnetic", "kind_of_order_is_decided_in_this_method": false}, "notes_on_the_results": {"notes": ["Spin–orbit coupling takes much of r²SCAN's gap, so this spectrum, which lacks it, may be far from the real one.", "Every transition is moved up by 1.24 eV, which makes the least direct gap 1.51 eV, as in HSE06. The band gap in HSE06 is 1.48 eV, and without phonons nothing is absorbed between the two.", "The transition across r²SCAN's least direct gap is forbidden or nearly so: its Kane energy 2|p|²/m is under 0.01 eV. No transition at that point up to 3.0 eV higher has a mean Kane energy of 1 eV. But absorption is strong just above that gap, so the transition across the least direct gap doesn't describe the edge.", "Up to 9 eV, the mean ε₂, smoothed by 0.1 eV, has peaks of 18 at 1.9 eV, 2.6 at 3.1 eV, 5.8 at 4.2 eV and 6.4 at 6.5 eV.", "Light of 589 nm lies above the direct gap, so the index there is the real part of a complex one, which we haven't tested and which can change fast with the wavelength. The mean index doesn't rise from 656 nm to 486, where it is 4.10 and 2.05, so it has no Abbe number.", "Sunlight (AM1.5G) offers 29.6 mA/cm² above the band gap of 1.48 eV, of which a film 500 nm thick on a mirror, with no reflection at its front, absorbs 28.4. With only the radiative loss of a perfect absorber with that gap, a film's efficiency would be 31.0%. That is as uncertain as the absorption near the edge.", "The shift exceeds the gap that it corrects, so the strength of the absorption near the edge is uncertain. Where that absorption is strong, the index is uncertain too, even at long wavelengths. In a magnet one shift for all transitions is crude, and those within an ion's own shell, which colour many such crystals, are missing. Its magnetic order, with its orbitals, has less symmetry than the given structure, and so adds to any difference between polarisations. Domains, or warmth, would average that part out. r²SCAN misplaces the f levels of Yb, so the transitions from or to them are unreliable.", "The order of its spins splits polarisations that the given structure makes alike, so the spread of the onsets is unsure, and the birefringence may owe something to that order.", "The remaining notes are on the crystal's structure and ground state.", "The magnetic order is undecided, since the states that were compared may fill their orbitals differently.", "In its magnetic order, a distortion shifts atoms by up to 0.10 Å, which is averaged out in the structure that is given."]}, "run_times": {"this_property": ["HSE06 single point with band energies (16 atoms, 30 k-points, bands at 9 k-points, spin-polarised): 13 min on 16 vCPUs (Intel Xeon).", "r²SCAN single point with independent-particle optics, 2 runs (16 atoms, 200 k-points, spin-polarised): 4.6 min (1 k-point for the optics, 60 empty bands) and 27 min (97 empty bands, k·p interpolation between the k-points) on 16 vCPUs (Intel Xeon).", "Together these used 12 vCPU-hours."]}}